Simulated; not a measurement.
{"formula": "CuAuZn2", "space_group": "Fm-3m", "property": "surface energy and work function", "of": {"face": "(1 0 0)", "termination": "half a plane of Zn, with CuAu at 1.52 Å beneath it as cut"}, "method": {"name": "r²SCAN on a slab", "program": "dft", "known_error": "In our r²SCAN tests, work functions were 0.2 eV too low on average and up to 0.7 (37 faces of 16 crystals), and five elements' mean surface energies within 21% of measurement; compounds' are untested."}, "notes": ["The surface stress is rough: in our test on one face of a metal, it went from 0.8 to 1.9 N/m with the mesh and the thickness.", "The cut leaves half of one plane on each side, and a face that ends in a whole plane can have very different values.", "The cut breaks 21.5 Au–Zn (2.64 Å), 21.5 Cu–Zn (2.64 Å), 21.5 Zn–Zn (3.05 Å) and 10.8 Cu–Au (3.05 Å) bonds per nm², for the two new faces together.", "The slab is bare and stoichiometric. A learned potential (PET-OMat) chose its cut and starting positions, from which r²SCAN relaxed it, with its middle held. A reconstruction may have been missed, and no other thickness was tried.", "The values leave out spin–orbit coupling.", "The remaining notes are on the crystal's structure and ground state.", "A real form can lie above another if it is made at high pressure or temperature. DFT can also misrank two forms, as r²SCAN puts rutile above anatase, and hcp Co above bcc."], "caution": "Some of these results are doubtful; see the notes after them.", "values": {"surface_energy_J_per_m2": 1.24, "work_function_eV": 4.38, "tensile_surface_stress_averaged_over_directions_N_per_m": 1.7, "outer_atoms_move_out_from_slab_middle_A": {"Zn": {"least": -0.44, "greatest": -0.25}}}, "structure": {"cell": {"a": 6.094}, "sites": [["Cu", "4a", 0, 0, 0], ["Au", "4b", 0.5, 0.5, 0.5], ["Zn", "8c", 0.25, 0.25, 0.25]], "relaxed_in": "r²SCAN", "starting_structure": "a measured one from the Crystallography Open Database", "slab": {"atoms": 40, "thickness_A": 15.2, "surface_cell": {"a": 4.31, "b": 8.62, "gamma": 90.0}}}, "ground_state": {"method": "r²SCAN", "program": "dft", "energy_above_hull_meV_per_atom": 15, "magnetic_order": "none"}, "notes_on_the_results": {"notes": ["Relaxing moves Cu atoms by up to 1.5 Å, so the values are of a face that has rearranged, and may no longer end as it was cut.", "The remaining notes are on the crystal's structure and ground state.", "The crystal lies 15 meV per atom above another structure of this formula, one from Alexandria in space group I-4m2."]}, "run_times": {"this_property": ["The learned potential PET-OMat, first guess at the structure, which DFT may not use (4 atoms): 9 s on 4 vCPUs (AMD EPYC).", "The learned potential PET-OMat, screening and relaxations of candidate slabs, 3 runs (at most 112 atoms): from 39 s (1 face) to 2.4 min (8 faces) on 16 vCPUs (AMD EPYC), summing to 3.8 min.", "r²SCAN relaxation in a fixed cell, 4 runs (cell with vacuum): from 14 s (16 atoms, 81 k-points, 4 steps) to 60 s (40 atoms, 45 k-points, 4 steps) on 16 vCPUs (AMD EPYC), summing to 2.5 min.", "r²SCAN single point, 5 runs: from 28 s (8 atoms, 2,002 k-points) to 79 s (40 atoms, 91 k-points, cell with vacuum) on 16 vCPUs (AMD EPYC), summing to 3.9 min.", "r²SCAN single point, 3 runs: from 24 s (4 atoms, 3,211 k-points) to 43 s (4 atoms, 3,627 k-points) on 4 vCPUs (AMD EPYC), summing to 1.7 min.", "Together these used 2.8 vCPU-hours.", "These runs were for 4 cuts of its faces together."]}}